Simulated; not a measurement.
{"formula": "IrAs3", "space_group": "Im-3", "property": "pair of antisites", "of": {"defect": "As and Ir on each other's sites", "charge": 0}, "method": {"name": "r²SCAN supercell, relaxed in a fixed cell", "program": "dft", "known_error": "It wasn't checked against measurement; in our tests larger cells changed it by up to 0.52 eV, and may change it by more where the two atoms aren't neighbours or leave their sites."}, "notes": ["Two nearby atoms of unlike elements, from among As and Ir, were exchanged in a supercell of 64 atoms that repeats every 12.0 Å, and all atoms were relaxed in the fixed cell.", "Only the neutral defect was calculated, though in a crystal with a gap a charged one may cost less.", "The values leave out spin–orbit coupling."], "caution": "The crystal's structure or ground state is in some doubt; see the notes after the results.", "structure": {"cell": {"a": 8.514}, "sites": [["Ir", "8c", 0.25, 0.25, 0.25], ["As", "24g", 0, 0.1451, 0.3479]], "relaxed_in": "r²SCAN", "starting_structure": "a measured one from the Crystallography Open Database"}, "values": {"energy_to_exchange_two_nearby_atoms_eV": 5.48}, "ground_state": {"method": "r²SCAN", "program": "dft", "energy_above_hull_meV_per_atom": 0, "magnetic_order": "none"}, "notes_on_the_results": {"notes": ["The pair is As–Ir (2.45 Å), whose exchange takes 5.48 eV.", "The mean distance to the atoms that were nearest to each site goes from 2.49 to 2.46 Å with Ir on As's site (3 As and 1 Ir, which end at 2.37 to 2.65 Å) and from 2.45 to 2.57 Å with As on Ir's site (1 Ir and 5 As, which end at 2.43 to 2.68 Å).", "The crystal's gap in r²SCAN is 0.39 eV, and the swap leaves 2.0 empty states in it, about 0.1 eV above the valence band.", "A learned potential (PET-OMat) gave DFT its first guess, and found no other low minimum by pushing the atoms around this pair, leaving aside any in which it goes back.", "The remaining notes are on the crystal's structure and ground state.", "In r²SCAN, a gap as narrow as this crystal's is often half the real one, or less."]}, "run_times": {"this_property": ["The learned potential PET-OMat, relaxations of a supercell with an antisite pair (64 atoms, 1 defect position): 37 s on 16 vCPUs (AMD EPYC).", "r²SCAN relaxation in a fixed cell, 2 runs (64 atoms, 2×2×2 k-mesh): 41 s (4 steps) and 77 s (7 steps) on 16 vCPUs (AMD EPYC).", "r²SCAN single point, 3 runs (64 atoms): from 64 s (2×2×2 k-mesh, spin-polarised) to 1.7 min (3×3×3 k-mesh) on 16 vCPUs (AMD EPYC), summing to 4.0 min.", "r²SCAN single point (16 atoms, 108 k-points): 11 s on 4 vCPUs (AMD EPYC).", "Together these used 1.8 vCPU-hours.", "Its runs, timed or not, include those on the perfect crystal."]}}